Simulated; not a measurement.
{"formula": "AgS", "space_group": "P6_3/mmc", "property": "relaxed structure and formation energy", "method": {"name": "r²SCAN", "program": "dft", "known_error": "On compounds other than oxides and halides in our tests, it missed measured formation enthalpies by 0.06 eV per atom and volumes by 1.6% on average. Its competing phases and elements may have used any of our builds. Put on one zero, their energies agreed within 0.13 meV per atom in nine of ten, but about one magnetic run in fifty ended in another state."}, "notes": ["A learned potential took the relaxation's first steps, and DFT finished it. No distortion of lower symmetry was looked for, except any that an order of spins or orbitals brings, so the crystal may be unstable against one.", "The hull is built from a list of measured and predicted phases of these elements, in the same method. Most of those were relaxed by a learned potential and then loosely by DFT, which in a few left the potential's cell as it was.", "In our tests the cohesive energies of 22 transition metals missed by 0.4 eV per atom on average, and a compound carries its elements' errors in proportion.", "The states at the Fermi level are averaged over about 0.1 eV.", "A label such as Ag1 counts that element's sites, in the structure's order.", "The formation energy is relative to fcc Ag and orthorhombic S₈."], "structure": {"cell": {"a": 4.169, "c": 17.628}, "sites": [["Ag", "2c", "1/3", "2/3", 0.25], ["Ag", "4f", "1/3", "2/3", 0.6041], ["S", "2d", "1/3", "2/3", 0.75], ["S", "4e", 0, 0, 0.0585]], "relaxed_in": "r²SCAN", "before_relaxation": {"source": "a guess, made by putting other elements into another crystal's structure, and relaxing or resizing it with learned potentials", "space_group": "P6_3/mmc", "cell": {"a": 4.175, "c": 17.598}, "sites": [["Ag", "2c", "1/3", "2/3", 0.25], ["Ag", "4f", "1/3", "2/3", 0.605], ["S", "2d", "1/3", "2/3", 0.75], ["S", "4e", 0, 0, 0.0589]]}}, "values": {"formation_energy_eV_per_atom": -0.063, "energy_above_hull_meV_per_atom": 40, "cohesive_energy_eV_per_atom": 2.97, "band_gap_eV": 0.0, "states_at_fermi_level_per_eV_per_atom": 0.31, "unenhanced_sommerfeld_coefficient_mJ_per_K2_per_mol_of_atoms": 0.72, "density_g_per_cm3": 5.25, "volume_Å3_per_atom": 22.12, "magnetic_order": "none", "dimensions_of_bonding": 3, "is_polar": false, "nearest_neighbours_Å": {"S–S": 2.06, "Ag–S": 2.41}, "neighbours": {"Ag1": "3 S at 2.41 Å [AgS₃ trigonal plane]", "Ag2": "4 S (3 at 2.54 and 1 at 2.57 Å) [AgS₄ tetrahedron]", "S1": "5 Ag (3 at 2.41 and 2 at 2.57 Å)", "S2": "1 S at 2.06 Å and 3 Ag at 2.54 Å"}, "shortest_distances_of_other_pairs_Å": {"Ag–Ag": 3.52}, "lowest_mixture_of_other_formulas": [{"formula": "AgS2", "space_group": "Pa-3", "share_of_atoms": 0.5, "formation_energy_eV_per_atom": -0.08, "structure_is_by_analogy": true}, {"formula": "Ag2S", "space_group": "Cmcm", "share_of_atoms": 0.5, "formation_energy_eV_per_atom": -0.125, "structure_is_from": "the Materials Project"}], "energy_above_that_mixture_meV_per_atom": 40}, "notes_on_the_results": {"notes": ["Through its 3 S, Ag1 shares corners with 12 Ag (Ag–S–Ag 90 to 120°). Through its 4 S, Ag2 shares corners with 10 Ag (Ag–S–Ag 90 to 180°).", "Another structure of this formula, one built by analogy with a form of CuS, in space group Cmcm, lies 2 meV per atom below the crystal, which counts as a tie, and has nearly the same volume.", "The relaxed crystal is itself among the listed phases, one built by analogy with a form of CuS.", "No lower state came from starting with parallel spins."]}, "run_times": {"relaxation_and_ground_state": ["The learned potential PET-MAD, first guess at the structure, which DFT may not use (12 atoms): 14 s on 4 vCPUs (AMD EPYC).", "r²SCAN single point, 5 runs (12 atoms): from 13 s (162 k-points, light settings) to 29 s (162 k-points, spin-polarised, light settings) on 4 vCPUs (Intel Xeon), summing to 1.9 min.", "r²SCAN relaxation (12 atoms, 243 k-points, 5 steps): 9 s on 16 vCPUs (Intel Xeon).", "r²SCAN single point with band energies (12 atoms, 300 k-points, bands at 96 k-points): 11 s on 16 vCPUs (Intel Xeon).", "Together these used 14 vCPU-minutes."]}}